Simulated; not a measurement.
{"formula": "C28H34N4O2", "space_group": "P-1", "property": "band gap under pressure", "method": {"name": "r²SCAN+rVV10, from cells of slightly less and more volume with the shape and atoms relaxed, at 0 K", "program": "dft", "known_error": "In our tests of r²SCAN on nine mostly stiff crystals without moments, the gap's dE/d ln V was on average 1.0 eV from the measured one and its dE/dP 7 meV per GPa, though a soft crystal's error per GPa can be many times that."}, "notes": ["Its molecules, chains or layers are only weakly bound to one another, so the modulus, and any slope per GPa, is rough."], "caution": "Some of these results are doubtful; see the notes after them.", "values": {"gap_slope_with_pressure_meV_per_GPa": -73.3, "gap_slope_with_log_volume_eV": 1.01, "least_direct_gap_slope_with_log_volume_eV": 0.63, "hydrostatic_bulk_modulus_GPa": 13.8}, "structure": {"cell": {"a": 5.09, "b": 10.008, "c": 11.589, "alpha": 100.52, "beta": 94.45, "gamma": 104.02}, "sites": [["C", "2i", 0.0037, 0.3832, 0.0498], ["C", "2i", 0.0241, 0.2617, 0.1043], ["C", "2i", 0.0793, 0.0348, 0.8515], ["C", "2i", 0.1063, 0.149, 0.7975], ["C", "2i", 0.1421, 0.214, 0.4522], ["C", "2i", 0.1505, 0.3862, 0.7014], ["C", "2i", 0.2263, 0.6169, 0.0245], ["C", "2i", 0.2287, 0.5007, 0.0736], ["C", "2i", 0.2379, 0.9406, 0.8259], ["C", "2i", 0.2201, 0.5233, 0.6583], ["C", "2i", 0.2926, 0.1746, 0.7155], ["C", "2i", 0.3902, 0.2833, 0.5448], ["C", "2i", 0.4236, 0.9638, 0.7447], ["C", "2i", 0.4499, 0.0774, 0.6899], ["H", "2i", -0.0209, 0.2667, 0.4659], ["H", "2i", -0.0259, 0.2171, 0.8185], ["H", "2i", 0.0669, 0.6679, 0.3274], ["H", "2i", 0.0599, 0.1033, 0.4551], ["H", "2i", 0.0711, 0.9821, 0.0881], ["H", "2i", 0.0885, 0.5879, 0.6938], ["H", "2i", 0.1935, 0.2188, 0.3631], ["H", "2i", 0.1723, 0.4109, 0.798], ["H", "2i", 0.1848, 0.5069, 0.5621], ["H", "2i", 0.3877, 0.7881, 0.8871], ["H", "2i", 0.402, 0.7078, 0.0462], ["H", "2i", 0.4042, 0.5, 0.1321], ["H", "2i", 0.4007, 0.9091, 0.3715], ["H", "2i", 0.4319, 0.5829, 0.6888], ["H", "2i", 0.4853, 0.3893, 0.5335], ["H", "2i", 0.4492, 0.1078, 0.2746], ["H", "2i", 0.4549, 0.7746, 0.4673], ["O", "2i", 0.2488, 0.2425, 0.1336], ["N", "2i", 0.216, 0.8227, 0.8791], ["N", "2i", 0.3264, 0.294, 0.6664]], "relaxed_in": "r²SCAN+rVV10", "starting_structure": "a measured one from the Crystallography Open Database"}, "ground_state": {"method": "r²SCAN+rVV10", "program": "dft", "energy_above_hull_meV_per_atom": 137, "band_gap_eV": 1.87, "magnetic_order": "none"}, "notes_on_the_results": {"notes": ["With 2% less and more volume (steps of 0.02 in ln V), and the shape and atoms relaxed, the pressure changes by +0.30 and −0.25 GPa, which is a bulk modulus of 13.8 GPa. Each 1% of volume changes a by 0.30%, b by 0.29% and c by 0.24%, and the angles too.", "The r²SCAN+rVV10 gap changes by −21 meV when squeezed and by +19 meV when stretched, so dE/d ln V is 1.01 eV and dE/dP is −73.3 meV per GPa.", "The least direct gap changes by −14 meV when squeezed and by +11 meV when stretched, so its dE/d ln V is 0.63 eV and its dE/dP is −45.7 meV per GPa.", "A slope of under 1 eV in the volume is within the method's error, so even its sign is unsure.", "The remaining notes are on the crystal's structure and ground state.", "In our tests on crystals of molecules, so narrow a gap in r²SCAN+rVV10 was typically 25 to 40% narrower than HSE06's, which may itself be too narrow."]}, "run_times": {"this_property": ["r²SCAN+rVV10 relaxation in a fixed cell, 11 runs (68 atoms, 84 k-points): from 20 s (1 step) to 1.9 min (9 steps) on 16 vCPUs, summing to 9.4 min.", "r²SCAN+rVV10 single point with band energies, 3 runs (68 atoms, 20 k-points, bands at 51 k-points): 10 to 11 s each on 16 vCPUs (AMD EPYC), summing to 31 s.", "Together these used 2.6 vCPU-hours."]}}